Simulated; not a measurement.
{"formula": "HfF4", "space_group": "P2_1/c", "property": "refractive index and optical absorption", "method": {"name": "r²SCAN by independent particles, moved to HSE06's gap, without excitons, local fields, phonons or spin–orbit coupling", "program": "dft", "known_error": "In our tests on 54 crystals with direct gaps over 1.2 eV, it missed the refractive index measured below the gap by 3% on average, while Abbe numbers were about a quarter too high, and absorption near the edge was often only half the measured."}, "notes": ["The onsets rest on HSE06's gap, which is too narrow in such halides, and leave out excitons, which lower a real edge and so take back part of that error. In our tests on five, that gap lay from 1.5 eV under the measured edge of absorption to 0.3 above it.", "The remaining notes are on the crystal's structure and ground state.", "The gap of a halide in r²SCAN is typically 25 to 35% too narrow, by our tests."], "values": {"refractive_index_at_long_wavelengths": 1.59, "electronic_permittivity": 2.53, "refractive_index_at_589_nm": 1.6, "refractive_index_at_589_nm_by_polarisation": {"along b": 1.59, "at 12° from a": 1.6, "at 28° from c": 1.61}, "birefringence_at_long_wavelengths": 0.015, "birefringence_at_589_nm": 0.016, "abbe_number": 92, "onset_of_direct_absorption_at_1_per_μm_eV": 9.01, "onset_above_band_gap_eV": 0.29, "onset_of_direct_absorption_at_10_per_μm_eV": 9.44, "direct_absorption_at_589_nm_per_μm": 0, "efficiency_of_an_ideal_solar_cell_0.5_μm_thick_by_direct_absorption_percent": 0.0}, "measured": ["Measured on HfF4 (C2/c): size of the birefringence 0.04 (at 589 nm)."], "structure": {"cell": {"a": 5.556, "b": 5.564, "c": 7.927, "beta": 105.87}, "sites": [["Hf", "4e", 0.2117, 0.1664, 0.1704], ["F", "4e", 0.0056, 0.0396, 0.7086], ["F", "4e", 0.1415, 0.6578, 0.5212], ["F", "4e", 0.313, 0.2397, 0.452], ["F", "4e", 0.4823, 0.0432, 0.7348]], "relaxed_in": "r²SCAN", "starting_structure": "a guess, made by putting other elements into another crystal's structure, and relaxing or resizing it with learned potentials"}, "ground_state": {"method": "r²SCAN", "program": "dft", "energy_above_hull_meV_per_atom": 0, "magnetic_order": "none"}, "notes_on_the_results": {"notes": ["Every transition is moved up by 1.61 eV, which makes the least direct gap 8.75 eV, as in HSE06. The band gap in HSE06 is 8.72 eV, and without phonons nothing is absorbed between the two.", "The transition across r²SCAN's least direct gap, at Γ, is weak: its Kane energy 2|p|²/m is 0.05 eV, as a mean over polarisations. That is summed over the 2 transitions within about 0.03 eV of the lowest. The first transition at that point whose mean Kane energy is 1 eV or more lies 1.22 eV higher.", "Some polarisation reaches 1 per μm at 8.97 eV, and at 9.05 eV all of them do, a spread of 0.08 eV. The first polarisation lies along b and the last at 5° from a, 90° apart.", "Up to 16 eV, the mean ε₂, smoothed by 0.1 eV, has a peak of 4.0 at 12.8 eV."]}, "run_times": {"this_property": ["HSE06 single point with band energies (20 atoms, 24 k-points, bands at 5 k-points): 26 s on 16 vCPUs (AMD EPYC).", "r²SCAN single point with independent-particle optics (20 atoms, 72 k-points, 36-point k-mesh for the optics, 189 bands, k·p interpolation between the k-points): 79 s on 4 vCPUs (AMD EPYC).", "r²SCAN single point with independent-particle optics (20 atoms, 72 k-points, 1 k-point for the optics, 62 empty bands): 32 s on 4 vCPUs (AMD EPYC).", "Together these used 14 vCPU-minutes."]}}